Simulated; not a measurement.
{"formula": "Ba3GaBi3", "space_group": "Cmce", "property": "orbital make-up of the electronic states", "method": {"name": "r²SCAN+rVV10, with Löwdin's projections of the states", "program": "our DFT code", "known_error": "In our tests on 61 crystals, our DFT code and VASP agreed within 0.05 eV on a centre and 1 point on a share nine times in ten, but another choice of orbitals often changes a share by 10 to 60% of itself, and typically moves a centre by 0.1 eV, or by 0.3 for an early metal's d and 0.7 for a metal's p."}, "notes": ["Our DFT code projects the states on free atoms' orbitals, made orthogonal by Löwdin's method, and our own script averages over energy, so counts and shares are approximate.", "A shell's centre is the mean energy of the middle 80% of its filled states, over all its element's atoms, and its marks are the means around their 10% and 90% points. Its count includes its share of the bonds, so a formally empty shell has one too.", "Energies are from the valence-band top, and states are counted down to −17 eV. A shell may have gaps between its marks, so its centre is a mean and needn't be a level. Weight in a distant band can pull a mark far out, and the centre too.", "The shares of the highest filled and the lowest empty state are means over any states that are degenerate with them. Those within 0.3 eV can differ, since a flatter band nearby can outweigh that state.", "The rest of the states lies in shells that aren't named, such as most elements' outer s, or in no orbital, as between the atoms. Most metals' empty p shells aren't projected on, so their neighbours' counts and shares take in part of that weight.", "The empty d shell of Ba is projected on for the shares, and not for the counts.", "The d shell of Ba is wide enough to take in part of the neighbours' states, so its weight in the filled states can be too high.", "These states are calculated without spin–orbit coupling, which would split Ba 5p and Bi 6p, and could mix or swap the make-up of the band edges.", "The remaining notes are on the crystal's structure and ground state.", "The ground state's band edges weren't searched for again with spin–orbit coupling, so its gap with that may be too wide. The ground state's two gaps alone don't show whether spin–orbit coupling has inverted the bands.", "Without spin–orbit coupling, the gap in r²SCAN+rVV10 of a compound of Pb, Bi or Po can be far wider than the real one, as it is in PbTe and Bi₂Te₃."], "values": {"filled_shells": {"Ba 5p": {"electrons_per_atom": 6.0, "centre_eV": -13.8, "lower_mark_eV": -14.0, "upper_mark_eV": -13.5}, "Ga 4s": {"electrons_per_atom": 1.3, "centre_eV": -6.45, "lower_mark_eV": -10.9, "upper_mark_eV": -5.3}, "Ga 4p": {"electrons_per_atom": 2.1, "centre_eV": null, "lower_mark_eV": null, "upper_mark_eV": -1.6}, "Bi 6s": {"electrons_per_atom": 1.8, "centre_eV": -10.2, "lower_mark_eV": -11.3, "upper_mark_eV": -8.3}, "Bi 6p": {"electrons_per_atom": 4.4, "centre_eV": -1.46, "lower_mark_eV": -3.8, "upper_mark_eV": -0.5}}, "shares_within_0.3_eV_of_the_valence_band_top_percent": {"Bi 6p": 84, "Ba 5d": 12, "Ga 4p": 1, "the rest": 3}, "shares_within_0.3_eV_of_the_conduction_band_bottom_percent": {"Ba 5d": 51, "Bi 6p": 29, "Ga 4s": 10, "Ga 4p": 2, "Bi 6s": 1, "the rest": 7}, "shares_of_the_highest_filled_state_percent": {"Bi 6p": 91, "Ba 5d": 5, "the rest": 3}, "shares_of_the_lowest_empty_state_percent": {"Ba 5d": 55, "Bi 6p": 26, "Ga 4s": 10, "Bi 6s": 1, "the rest": 7}}, "structure": {"cell": {"a": 21.532, "b": 7.276, "c": 14.325}, "sites": [["Ba", "8f", 0, 0.197, 0.1421], ["Ba", "16g", 0.1729, 0.2031, 0.873], ["Ga", "8d", 0.413, 0, 0], ["Bi", "8f", 0, 0.2044, 0.394], ["Bi", "16g", 0.1607, 0.2079, 0.6225]], "relaxed_in": "r²SCAN+rVV10", "starting_structure": "a calculated one from the Alexandria database"}, "ground_state": {"method": "r²SCAN+rVV10", "program": "our DFT code", "energy_above_hull_meV_per_atom": 0, "magnetic_order": "none"}, "notes_on_the_results": {"notes": ["Part of Ga 4p lies far down, among the s bands, which pull its lower mark down to −11.2 eV, and can pull its centre too, which comes out at −3.93 eV, so neither is given as a value.", "The highest energy at which Ba 5p holds most of the states is −13.67 eV, and the next band begins 2.35 eV above that."]}, "run_times": {"this_property": ["Our DFT code, r²SCAN+rVV10 single point with density of states, 2 runs (28 atoms, 75 k-points, 256-point k-mesh for the density of states): 3.5 to 3.8 min each on 16 vCPUs (AMD EPYC).", "Of these, the runs added for the analysis of the shells (methods run: r²SCAN+rVV10) used 57 vCPU-minutes.", "Of these, the runs added for the analysis of the band edges (methods run: r²SCAN+rVV10) used 61 vCPU-minutes.", "A calculation may also rest on runs that weren't added for it."]}}